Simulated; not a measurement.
{"formula": "LiC2O2", "space_group": "C2/m", "property": "Bader charges", "method": {"name": "r²SCAN, with Bader's analysis of the density", "program": "our DFT code", "known_error": "In our tests on over 100 crystals, our DFT code's and VASP's mean charges of an element differed by 0.01 e in the median, and by about 0.3 e at most, in perchlorates, where our DFT code's match a calculation with all the electrons."}, "notes": ["A Bader charge is not an oxidation state: in a salt it's usually smaller, and in an alloy it also counts how the atoms share the space.", "Our own script averages the atoms' charges, and gives any maximum of the density on a bond between two like atoms of a non-metal or metalloid to those atoms.", "The remaining notes are on the crystal's structure and ground state.", "The gap in r²SCAN is typically 20 to 30% too narrow, by our tests."], "structure": {"cell": {"a": 7.126, "b": 9.53, "c": 3.294, "beta": 101.2}, "sites": [["Li", "4g", 0, 0.1459, 0], ["C", "4h", 0, 0.3914, 0.5], ["C", "4i", 0.3603, 0, 0.334], ["O", "4h", 0, 0.2597, 0.5], ["O", "4i", 0.1925, 0, 0.1342]], "relaxed_in": "r²SCAN", "starting_structure": "a calculated one from the Materials Project"}, "values": {"mean_charges_e": {"Li": 0.91, "C": 0.88, "O": -1.33}, "mean_basin_volumes_Å3": {"Li": 3.2, "C": 7.0, "O": 18.8}}, "ground_state": {"method": "r²SCAN", "program": "our DFT code", "energy_above_hull_meV_per_atom": 294, "magnetic_order": "none"}, "run_times": {"this_property": ["Our DFT code, r²SCAN single point with Bader charges (10 atoms, 384 k-points): 16 s on 4 vCPUs (AMD EPYC)."]}}